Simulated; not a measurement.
{"title": "Co-reactant's ligand exchange, on α-cristobalite SiO₂(101) with 4.9 single silanols per nm²: first Al(NMe₂)₃ monomer binds at O–H and loses NMe₂ as HNMe₂; and in this step NH₃ replaces the grafted group's NMe₂ with NH₂, releasing HNMe₂", "sort": "co-reactant's ligand exchange", "process": "Steps of this sort occur in a co-reactant's half-cycle of atomic layer deposition. These molecules and this surface are one of many combinations that were calculated for comparison, and need not be a working process.", "equation": "O–Al(NMe₂)₂* + NH₃ → O–Al(NH₂)(NMe₂)* + HNMe₂", "notation": "A star marks what is bound to the surface. The atoms before a grafted atom count the surface's hydrogens that its ligands have taken, and it may be bonded to more. NMe₂ is dimethylamido.", "surface": "α-cristobalite SiO₂(101) with 4.9 single silanols per nm², carrying the product of O–H* + Al(NMe₂)₃ → O–Al(NMe₂)₂* + HNMe₂. Its Al atom is bonded to one O and one OH of the face's own", "molecules": ["Al(NMe₂)₃, tris(dimethylamido)aluminium", "NH₃, ammonia", "HNMe₂, dimethylamine"], "series": [{"series": "on several surfaces: first Al(NMe₂)₃ monomer binds at X–H and loses NMe₂ as HNMe₂; and in this step NH₃ replaces the grafted group's NMe₂ with NH₂, releasing HNMe₂", "what_changes": "the surface", "here": "α-cristobalite SiO₂(101) with 4.9 single silanols per nm²"}, {"series": "on α-cristobalite SiO₂(101) with 4.9 single silanols per nm²: first M(NMe₂)₃ binds at O–H and loses NMe₂ as HNMe₂; and in this step NH₃ replaces the grafted group's NMe₂ with NH₂, releasing HNMe₂", "what_changes": "the central atom M", "here": "Al"}, {"series": "on α-cristobalite SiO₂(101) with 4.9 single silanols per nm²: first AlL₃ binds at O–H and loses L as HL; and in this step NH₃ replaces the grafted group's L with NH₂, releasing HL", "what_changes": "the ligand L", "here": "NMe₂"}, {"series": "on α-cristobalite SiO₂(101) with 4.9 single silanols per nm²: first Al(NMe₂)₃ monomer binds at O–H and loses NMe₂ as HNMe₂; and in this step HY replaces the grafted group's NMe₂ with Y, releasing HNMe₂", "what_changes": "the molecule HY", "here": "NH₃"}], "method": {"slab": "The slab was cut from the bulk crystal, with two sheets of tetrahedra. Its lowest layers are held at the bulk's places, and their cut bonds are capped with H. Its top was annealed with the learned potential PET-MAD-S 1.6, and r²SCAN+rVV10 then chose among several forms. The cell has r²SCAN+rVV10's own lattice constants. For this record DFT relaxed all but the 40 held atoms of the slab's 130 (AlSi₃₂C₄H₂₇N₂O₆₄), in a periodic cell of 12.86 by 12.86 Å at 99° (1.63 nm²) that is 25 Å high. Any DFT that went into making the slab beforehand, as for its lattice constants, was done in our DFT code, another plane-wave PAW code.", "dft": "Plane-wave PAW DFT in VASP 6.6.1, with a cutoff of 500 eV, the Γ point alone, Gaussian smearing of 0.01 eV and a dipole correction. Each gas is one molecule in a box, at the same cutoff. The PAW datasets are VASP's Al, C_GW_new, H_GW, N_GW_new, O_GW_new and Si, whose projectors are applied in real space on slabs. Structures were converged on r²SCAN+rVV10's own forces, to 0.03 eV/Å unless a doubt says otherwise, by our optimiser, in which a learned potential only chooses the next point. Each energy is then a single point from a fresh start, with its total moment held at a whole number. Where a closed shell on a slab had orbitals that polarise easily, or a narrow gap, a start with opposed moments was tried too, and a triplet if that won, if the gap was narrow or, in r²SCAN+rVV10, if one atom had filled and empty levels close together. A molecule with a small gap was tried at other total moments. Other methods began from r²SCAN+rVV10's moments, and on a slab kept an open shell's total. The lowest state is given, and that search can miss a lower one. The values in HSE06-D3(BJ), rev-vdW-DF2 and RPBE are such single points on r²SCAN+rVV10's structures, and not those methods' own minima or saddles. RPBE has no dispersion term, so can put a state that dispersion binds, as it does a large adsorbed molecule, far too high. Short launches in RPBE start each run, seed its spins, and print the charges of r²SCAN+rVV10's orbitals, which they then hold still. Their energies and forces, of which VASP can warn, aren't used.", "search": "Paths were searched with the potential PET-MAD (PET-MAD-S 1.6, learned from r²SCAN without spin), with D3(BJ) added. From 6 choices of reacting atoms it relaxed 264 poses with the bonds half made, tried to climb from 36 of them to saddles, and drove the bonds from 20 other starts, and found 31 paths, repeats included. The choices were of these sorts: at the grafted Al, with the molecule's hydrogen going straight to the NMe₂; at the grafted Al, with the molecule's proton passed on by an OH bonded to one Si; at the grafted Al, with the molecule's proton passed on by an OH bonded to one Al and one Si. A second learned potential made 158 further searches for saddles and relaxed 200 poses of the adsorbed gas. 7 of the lowest paths were then tried in DFT. The record gives one that runs downhill from the gas if there is one, and otherwise the lowest, preferring those without side reactions. Each saddle has a negative curvature in DFT, and was followed down on both sides. A lower path, or another reaction altogether, may exist. Any barrier between the gas and the path's start wasn't searched for in DFT.", "clusters": "A value “on a cluster” is the slab's in HSE06-D3(BJ), plus the named method's less HSE06-D3(BJ)'s on C2H20AlN3O3Si2, which is cut from each structure around the reacting atoms, with H on its 9 cut bonds. A gas is its own cluster. Those runs are PySCF's, all-electron and scalar-relativistic (X2C), with density fitting and no counterpoise correction. The functionals are in x2c-TZVPPall with added diffuse functions, and the VV10 and rVV10 terms are evaluated on densities that were converged without them. CCSD(T) is on restricted Hartree–Fock orbitals in x2c-TZVPPall, with a frozen core, and without the empty natural orbitals that MP2 and HSE06 hardly fill. MP2 adds those orbitals and the step to x2c-QZVPPall with diffuse functions, without extrapolating. Whatever the cluster leaves out, such as most of a molecule's binding by dispersion, stays the hybrid's. As a test of the cut, the change from r²SCAN+rVV10 to HSE06-D3(BJ) in the reaction energy differs by 0.00 eV between cluster and slab, or 0% of that value. In six other cases, ωB97M-V's values on a cluster lay a mean 0.07 eV (6%) from its values on the whole slab in our DFT code, mostly binding more, and 0.19 eV (25%) for one adsorption.", "zero_point_terms": "They are harmonic, from the vibrations of 14 atoms at and around the reacting bonds, with all the others held. Each is for r²SCAN+rVV10's own states, and needn't suit a method whose value is between others. None is given for a value whose free molecule isn't wholly among those atoms. DFT's are from central differences of 0.03 Å, which soften the turning of an X–H, so that a free H₂'s or HF's reads up to about 200i cm⁻¹. "}, "known_errors": ["This sort of step missed our check against measurements. Against 4 measured apparent activation energies, of silanes with silica's OH and of water with Al–CH₃, with zero-point terms added, r²SCAN+rVV10 was off by 0.27 eV on average (31% of their mean size), and too low in 2. On the same structures the error was 0.26 eV (30%) in HSE06-D3(BJ), 0.28 eV (33%) in rev-vdW-DF2, 0.48 eV (56%) in RPBE. Of 5 differences over 0.3 eV between those cases, r²SCAN+rVV10 had the right sign in 3, and was off by 0.45 eV (55%) on average. One reference was measured in supercritical CO₂, and one is our slope through two measured rates. No barrier of a metal precursor, or on a nitride, was checked. As a rough test of energies, one molecule's ligand exchanges in r²SCAN+rVV10 released this share of a whole cycle's measured heat, which includes the film's condensation: 72% for Al₂O₃. These checks, and any counts of repeated searches, are from calculations in our DFT code, another code. On our DFT code's structures for 81 cases, VASP's barriers and energies differed from that code's by a mean 0.016 eV in r²SCAN+rVV10 (1.4% of their mean size), by 0.009 eV or less in HSE06-D3(BJ) and RPBE (under 1%), and by 0.031 eV in rev-vdW-DF2 (3%). In the 38 quickest of 64 cases that were repeated whole, r²SCAN+rVV10's values differed by a median 0.013 eV (1%). But three of those searches ended with another path or site, and had values up to fourfold, or 1.5 eV, apart.", "In 97 random steps of this kind, searched with one potential, a second search with twice the tries found a path more than 0.1 eV lower, or one with no barrier, in 16, where barriers averaged 0.9 eV. Three slower ones hadn't ended, and neither search can find a mechanism that wasn't among its routes.", "In our DFT code, a finer k-mesh moved barriers and reaction energies by under 0.01 eV on average (under 1%), and by 0.17 eV at most.", "Energies are electronic ones, extrapolated to no smearing, with no zero-point, thermal or entropy terms and no spin–orbit coupling. They hold for this slab and coverage, and the slab's size wasn't varied for this case."], "doubts": ["Some of these results are doubtful; see the notes after them."], "reacting_bonds": {"site_and_mechanism": "at the grafted Al, with the molecule's proton passed on by an OH bonded to one Si", "bonds_to_form": ["Al112–N131", "H132–O105", "H109–N114"], "bonds_to_break": ["N131–H132", "O105–H109"], "bonds_free_to_break_or_stay": ["Al112–N114"]}, "outcome": "One saddle was found on the path. The path's largest rise is from the path's end to the products apart.", "values": [{"quantity": "barrier, for a later part of the step", "definition": "The energy of the saddle less that of the adsorbed complex. In rev-vdW-DF2 and RPBE, another of the path's saddles or minima gives a larger value, which is the one given.", "eV": {"r²SCAN+rVV10": 0.02, "CCSD(T) on a cluster": 0.1, "HSE06-D3(BJ)": 0.03, "rev-vdW-DF2": 0.03, "RPBE": 0.01, "ωB97M-V on a cluster": 0.11}, "agreement": "The slab's 3 methods with dispersion span 0.01 eV.", "zero_point_term_to_add_eV": {"r²SCAN+rVV10": -0.09}}, {"quantity": "saddle's energy from the gas, for a later part of the step", "definition": "The energy of the saddle less that of the reactants apart. It's negative where the saddle lies below the gas's level.", "eV": {"r²SCAN+rVV10": -0.9, "CCSD(T) on a cluster": -0.82, "HSE06-D3(BJ)": -0.92, "rev-vdW-DF2": -0.86, "RPBE": -0.77, "ωB97M-V on a cluster": -0.83}, "agreement": "The slab's 3 methods with dispersion agree on the sign, and span 0.06 eV, or 7% of r²SCAN+rVV10's value. RPBE, without dispersion, has the same sign as r²SCAN+rVV10.", "zero_point_term_to_add_eV": {"r²SCAN+rVV10": 0.05}}, {"quantity": "reverse barrier, for a part of the step", "definition": "The energy of the saddle less that of the path's end.", "eV": {"r²SCAN+rVV10": 0.16, "CCSD(T) on a cluster": 0.3, "HSE06-D3(BJ)": 0.18, "rev-vdW-DF2": 0.11, "RPBE": 0.09, "ωB97M-V on a cluster": 0.29}, "agreement": "The slab's 3 methods with dispersion span 0.07 eV, or 44% of r²SCAN+rVV10's value.", "zero_point_term_to_add_eV": {"r²SCAN+rVV10": -0.09}}, {"quantity": "largest rise", "definition": "Each method's own largest rise from one state to a later one, between the reactants and the products, among the states that it calculated. In r²SCAN+rVV10 it's from the path's end to the products apart.", "eV": {"r²SCAN+rVV10": 1.93, "CCSD(T) on a cluster": 1.91, "HSE06-D3(BJ)": 1.87, "rev-vdW-DF2": 1.79, "RPBE": 1.22, "ωB97M-V on a cluster": 1.9}, "agreement": "The slab's 3 methods with dispersion span 0.14 eV, or 7% of r²SCAN+rVV10's value."}, {"quantity": "adsorption energy", "definition": "The energy of the adsorbed complex less that of the reactants apart. It's negative where the gas binds. The value includes a change of the surface's own, in which O104–Al112 parted. Only places near the reacting sites were searched.", "eV": {"r²SCAN+rVV10": -0.92, "CCSD(T) on a cluster": -0.92, "HSE06-D3(BJ)": -0.95, "rev-vdW-DF2": -0.85, "RPBE": -0.65, "ωB97M-V on a cluster": -0.93}, "agreement": "The slab's 3 methods with dispersion agree on the sign, and span 0.10 eV, or 11% of r²SCAN+rVV10's value. RPBE, without dispersion, has the same sign as r²SCAN+rVV10.", "zero_point_term_to_add_eV": {"r²SCAN+rVV10": 0.15}}, {"quantity": "reaction energy", "definition": "The energy of the products apart less that of the reactants apart. It's negative where the step releases energy. The surface after was relaxed from this path's end, and may not be in its lowest form.", "eV": {"r²SCAN+rVV10": 0.86, "CCSD(T) on a cluster": 0.8, "HSE06-D3(BJ)": 0.77, "rev-vdW-DF2": 0.82, "RPBE": 0.37, "ωB97M-V on a cluster": 0.78}, "agreement": "The slab's 3 methods with dispersion agree on the sign, and span 0.09 eV, or 10% of r²SCAN+rVV10's value. RPBE, without dispersion, has the same sign as r²SCAN+rVV10."}, {"quantity": "reaction energy to the lowest product found", "definition": "The same equation's energy, to the lowest product of a separate search over sites and conformers, which a learned potential proposed and DFT relaxed. No path to that product was calculated. This case's series take this value. Its route or site, before it relaxed: at the grafted Al, with the molecule's proton passed on by an OH bonded to one Si. In it O105 is bonded to H132 and Si82; Al112 is bonded to O98, N131, N123 and O104; N131 is bonded to H134, H133 and Al112; H132 is bonded to O105.", "eV": {"r²SCAN+rVV10": -0.02, "HSE06-D3(BJ)": -0.02, "rev-vdW-DF2": 0.01, "RPBE": -0.28}, "agreement": "The slab's 3 methods with dispersion lie on both sides of zero, and span 0.03 eV."}, {"quantity": "reaction energy before anything leaves", "definition": "The energy of the path's end less that of the reactants apart.", "eV": {"r²SCAN+rVV10": -1.06, "CCSD(T) on a cluster": -1.11, "HSE06-D3(BJ)": -1.1, "rev-vdW-DF2": -0.98, "RPBE": -0.86, "ωB97M-V on a cluster": -1.12}, "agreement": "The slab's 3 methods with dispersion agree on the sign, and span 0.12 eV, or 11% of r²SCAN+rVV10's value. RPBE, without dispersion, has the same sign as r²SCAN+rVV10.", "zero_point_term_to_add_eV": {"r²SCAN+rVV10": 0.15}}, {"quantity": "desorption energy of what leaves", "definition": "The energy of the products apart less that of the path's end. It includes the surface's relaxation afterwards, and no barrier to it was searched for.", "eV": {"r²SCAN+rVV10": 1.93, "CCSD(T) on a cluster": 1.91, "HSE06-D3(BJ)": 1.87, "rev-vdW-DF2": 1.79, "RPBE": 1.22, "ωB97M-V on a cluster": 1.9}, "agreement": "The slab's 3 methods with dispersion agree on the sign, and span 0.14 eV, or 7% of r²SCAN+rVV10's value. RPBE, without dispersion, has the same sign as r²SCAN+rVV10."}], "notes": ["No rate is given, since the barrier or the vibrations that were calculated don't support one.", "CCSD(T) on a cluster gave no energy for the path's start. That calculation wasn't run.", "ωB97M-V on a cluster gave no energy for the path's start. That calculation wasn't run.", "HSE06-D3(BJ)'s exact exchange is on VASP's coarser grid (PRECFOCK = Fast). "], "states": {"about": "All of these are r²SCAN+rVV10's, unless a key names another method. An atom's number is its place in the cell, and a bonded neighbour is any atom within about 1.3 times the sum of the covalent radii, which at a saddle can be a mere contact. Energies count from the surface before the step, with any arriving gas far away. An imaginary wavenumber is from DFT's curvature along a direction that the optimiser's model gave, so its size is roughly a lower limit. Stiff vibrations are the harmonic ones above 1300 cm⁻¹, of the atoms around the reacting bonds alone. A slab's gap and edges are those of the whole thin slab at its k-points, surface states and underside included, so they aren't the material's own. Where a molecule has no bound empty level, its LUMO is a state of its box. The dipole is the whole cell's, and is positive where its positive end is on top. Bader's charges are from VASP's smooth valence density, in basins that critic2 found, and in tests lay up to 0.23 e from those of our DFT code (about 6% of Si's, and 10% of H's). ", "in_order": [{"state": "the surface before the step", "is": "a minimum", "lengths_Å": {"H109–N114": 1.83, "O105–H109": 1.01, "Al112–N114": 1.83}, "stiff_vibrations_per_cm": [2922], "bonded_neighbours_Å": {"O105": "H109 1.01, Si82 1.61", "H109": "O105 1.01", "Al112": "O98 1.72, O104 1.93, N114 1.83, N123 1.85", "N114": "C113 1.46, C115 1.47, Al112 1.83"}, "bader_charges_e": {"O105": -1.5, "H109": 0.66, "Al112": 2.44, "N114": -1.46}, "gap_eV": {"r²SCAN+rVV10": 4.16, "HSE06-D3(BJ)": 5.01}, "band_edges_from_the_vacuum_eV": {"r²SCAN+rVV10": {"highest_filled": -5.39, "lowest_empty": -1.24}, "HSE06-D3(BJ)": {"highest_filled": -6.07, "lowest_empty": -1.06}}, "dipole_e_Å": 0.23}, {"state": "the arriving gas", "is": "a molecule of NH₃", "lengths_Å": {"N131–H132": 1.01}, "stiff_vibrations_per_cm": [1663, 1665, 3449, 3570, 3574], "bonded_neighbours_Å": {"N131": "H133 1.01, H132 1.01, H134 1.01", "H132": "N131 1.01"}, "bader_charges_e": {"N131": -1.23, "H132": 0.41}, "homo_lumo_gap_eV": {"r²SCAN+rVV10": 6.21, "HSE06-D3(BJ)": 6.75}}, {"state": "the adsorbed complex", "is": "a minimum off the path, the lowest that was found with the gas whole, which may lie at another site", "energy_eV": -0.92, "lengths_Å": {"N131–H132": 1.03, "N131–Al112": 1.98, "H132–Al112": 2.49}, "stiff_vibrations_per_cm": [1319, 1636, 1670, 3286, 3348, 3500, 3532], "bonded_neighbours_Å": {"Al112": "O98 1.72, N123 1.79, N114 1.88, N131 1.98", "N131": "H134 1.02, H133 1.03, H132 1.03, Al112 1.98", "H132": "N131 1.03"}, "bader_charges_e": {"Al112": 2.43, "N131": -1.47, "H132": 0.52, "sum over the atoms from the gas": 0.02}, "gap_eV": {"r²SCAN+rVV10": 3.38, "HSE06-D3(BJ)": 4.14}, "dipole_e_Å": 0.42, "other_bonds_since_the_reactants": "O104–Al112 parted"}, {"state": "the path's start", "is": "a minimum", "energy_eV": -0.91, "lengths_Å": {"Al112–N131": 1.9, "H132–O105": 1.39, "H109–N114": 1.03, "N131–H132": 1.14, "O105–H109": 3.92, "Al112–N114": 1.98}, "stiff_vibrations_per_cm": [1445, 1498, 1578, 1644, 1722, 3251, 3439, 3529], "bonded_neighbours_Å": {"O105": "Si82 1.57", "H109": "N114 1.03", "Al112": "O98 1.70, N123 1.78, N131 1.90, N114 1.98", "N114": "H109 1.03, C113 1.48, C115 1.48, Al112 1.98", "N131": "H134 1.02, H133 1.02, H132 1.14, Al112 1.90", "H132": "N131 1.14"}, "bader_charges_e": {"O105": -1.54, "H109": 0.52, "Al112": 2.44, "N114": -1.34, "N131": -1.53, "H132": 0.59, "sum over the atoms from the gas": -0.01}, "gap_eV": {"r²SCAN+rVV10": 3.86, "HSE06-D3(BJ)": 4.48}, "dipole_e_Å": 0.99, "other_bonds_since_the_reactants": "O104–Al112 parted"}, {"state": "the saddle", "is": "a saddle", "energy_eV": -0.9, "lengths_Å": {"Al112–N131": 1.88, "H132–O105": 1.22, "H109–N114": 1.03, "N131–H132": 1.26, "O105–H109": 3.88, "Al112–N114": 1.99}, "angles_deg": {"H132–N131–Al112": 108, "N114–Al112–N131": 103, "N131–H132–O105": 176, "H109–O105–H132": 64, "O105–H109–N114": 79, "Al112–N114–H109": 104}, "imaginary_wavenumber_per_cm": 232, "stiff_vibrations_per_cm": [1407, 1499, 1537, 1592, 3265, 3447, 3530], "bonded_neighbours_Å": {"O105": "H132 1.22, Si82 1.58", "H109": "N114 1.03", "Al112": "O98 1.71, N123 1.79, N131 1.88, N114 1.99", "N114": "H109 1.03, C113 1.48, C115 1.48, Al112 1.99", "N131": "H134 1.02, H133 1.02, H132 1.26, Al112 1.88", "H132": "O105 1.22, N131 1.26"}, "bader_charges_e": {"O105": -1.53, "H109": 0.52, "Al112": 2.44, "N114": -1.33, "N131": -1.54, "H132": 0.61}, "gap_eV": {"r²SCAN+rVV10": 3.7, "HSE06-D3(BJ)": 4.36}, "dipole_e_Å": 0.81, "other_bonds_since_the_reactants": "O104–Al112 parted"}, {"state": "the path's end", "is": "a minimum", "energy_eV": -1.06, "lengths_Å": {"Al112–N131": 1.86, "H132–O105": 0.98, "H109–N114": 1.02, "N131–H132": 1.89, "O105–H109": 3.26, "Al112–N114": 2.0}, "stiff_vibrations_per_cm": [1456, 1569, 3368, 3399, 3448, 3523], "bonded_neighbours_Å": {"O105": "H132 0.98, Si82 1.62", "H109": "N114 1.02", "Al112": "O98 1.72, N123 1.79, N131 1.86, N114 2.00", "N114": "H109 1.02, C115 1.48, C113 1.48, Al112 2.00", "N131": "H134 1.02, H133 1.02, Al112 1.86", "H132": "O105 0.98"}, "bader_charges_e": {"O105": -1.51, "H109": 0.48, "Al112": 2.43, "N114": -1.3, "N131": -1.58, "H132": 0.68}, "gap_eV": {"r²SCAN+rVV10": 3.59, "HSE06-D3(BJ)": 4.26}, "dipole_e_Å": 0.73, "other_bonds_since_the_reactants": "O104–Al112 parted"}, {"state": "the surface after the step", "is": "a minimum", "lengths_Å": {"Al112–N131": 1.81, "H132–O105": 0.97, "N131–H132": 2.12}, "stiff_vibrations_per_cm": [1572, 3470, 3541, 3708], "bonded_neighbours_Å": {"O105": "H132 0.97, Si82 1.62", "Al112": "O98 1.70, N123 1.76, N131 1.81", "N131": "H133 1.02, H134 1.02, Al112 1.81", "H132": "O105 0.97"}, "bader_charges_e": {"O105": -1.48, "Al112": 2.39, "N131": -1.63, "H132": 0.67}, "gap_eV": {"r²SCAN+rVV10": 4.07, "HSE06-D3(BJ)": 4.83}, "band_edges_from_the_vacuum_eV": {"r²SCAN+rVV10": {"highest_filled": -5.37, "lowest_empty": -1.3}, "HSE06-D3(BJ)": {"highest_filled": -6.01, "lowest_empty": -1.18}}, "dipole_e_Å": 0.34, "other_bonds_since_the_reactants": "O104–Al112 parted"}, {"state": "the leaving gas", "is": "a molecule of C₂H₇N", "lengths_Å": {"H109–N114": 1.01}, "stiff_vibrations_per_cm": [1473, 3493], "bonded_neighbours_Å": {"H109": "N114 1.01", "N114": "H109 1.01, C115 1.45, C113 1.45"}, "bader_charges_e": {"H109": 0.4, "N114": -1.14}, "homo_lumo_gap_eV": {"r²SCAN+rVV10": 5.13, "HSE06-D3(BJ)": 5.61}}]}, "structures": {"about": "Positions in Å of the reacting groups and the atoms that hold them, with the vacuum along +z. The slab is periodic in its plane, so two bonded atoms may be printed a cell apart. The minima and saddles are r²SCAN+rVV10's.", "the path's start": "Si82 3.31 2.75 12.87; O98 3.30 -1.49 13.83; O105 2.91 2.13 14.25; H109 5.39 -0.76 15.21; Al112 3.02 -1.27 15.49; C113 5.44 -1.64 17.02; N114 4.82 -0.68 16.07; C115 4.95 0.71 16.54; H116 4.88 -1.63 17.95; H117 6.48 -1.36 17.20; H118 5.40 -2.65 16.60; H119 6.00 0.95 16.72; H120 4.55 1.40 15.79; H121 4.40 0.83 17.48; N123 2.42 -2.66 16.43; N131 1.96 0.30 15.71; H132 2.41 1.11 15.06; H133 1.02 0.17 15.36; H134 1.86 0.69 16.64", "the saddle": "Si82 3.34 2.74 12.86; O98 3.34 -1.48 13.84; O105 3.02 2.15 14.29; H109 5.41 -0.75 15.24; Al112 3.02 -1.21 15.49; C113 5.42 -1.67 17.03; N114 4.84 -0.68 16.09; C115 5.00 0.70 16.60; H116 4.83 -1.68 17.95; H117 6.46 -1.42 17.25; H118 5.37 -2.67 16.58; H119 6.05 0.90 16.81; H120 4.63 1.41 15.85; H121 4.43 0.81 17.52; N123 2.40 -2.61 16.42; N131 2.02 0.37 15.69; H132 2.53 1.25 14.94; H133 1.06 0.25 15.37; H134 1.95 0.78 16.61", "the path's end": "Si82 3.42 2.73 12.81; O98 3.21 -1.41 13.78; O105 3.32 2.12 14.30; H109 5.02 -0.50 15.25; Al112 2.65 -1.13 15.39; C113 5.07 -1.93 16.67; N114 4.47 -0.70 16.09; C115 4.61 0.45 17.01; H116 4.52 -2.21 17.56; H117 6.12 -1.76 16.91; H118 5.00 -2.74 15.94; H119 5.65 0.57 17.32; H120 4.29 1.36 16.49; H121 3.99 0.29 17.89; N123 1.95 -2.58 16.16; N131 1.59 0.38 15.65; H132 2.56 1.55 14.53; H133 0.65 0.06 15.90; H134 1.84 1.02 16.39"}, "notes_on_the_results": {"doubts": ["At the path's start O105–H109 parted already. No saddle was located for that, and one may lie higher.", "This path's product lies 0.9 eV above the lowest that was found in r²SCAN+rVV10, so the rise to it is this path's alone, and the step's may be far lower."]}, "run_times": ["search for the lowest product with the learned potential PET-MAD and D3(BJ), 2 runs (134 to 140 atoms): 699 to 732 s each on 16 vCPUs (AMD EPYC).", "first guesses at the step's saddles with the learned potential PET-MAD and D3(BJ), 2 runs (134 to 140 atoms): 655 to 720 s each on 16 vCPUs (AMD EPYC).", "relaxations with a learned potential, and not DFT, 3 runs (124 to 134 atoms): 38 to 66 s each on one shared H100.", "checks of the proposed structures with the learned potential PET-MAD and D3(BJ), 3 runs (134 to 140 atoms): 97 to 378 s each on 8 vCPUs (Intel Xeon).", "search for the step's paths with the learned potential PET-MAD and D3(BJ) (134 atoms): 10,105 s on 16 vCPUs (AMD EPYC).", "searches for saddles and their ends with a learned potential, and not DFT, 3 runs (134 atoms): 13 to 516 s each on one shared H100.", "single points of a molecule or a capped cluster in HSE06-D3(BJ), ωB97M-V, r²SCAN+rVV10, in a triple-zeta basis, in PySCF, 4 runs (4 to 27 atoms): 7 to 322 s each on 8 vCPUs (AMD EPYC, Intel Xeon).", "CCSD(T) of a molecule or a capped cluster in a triple-zeta basis, with MP2 in a quadruple-zeta one, in PySCF, 2 runs (21 to 27 atoms): 465 to 1,468 s each on 16 vCPUs (AMD EPYC, Intel Xeon).", "CCSD(T) of a molecule or a capped cluster in a triple-zeta basis, with MP2 in a quadruple-zeta one, in PySCF, 2 runs (4 to 10 atoms): 7 to 23 s each on 8 vCPUs (Intel Xeon).", "single points of a molecule or a capped cluster in HSE06-D3(BJ), ωB97M-V, r²SCAN+rVV10, in a triple-zeta basis, in PySCF, 3 runs (31 atoms): 177 to 219 s each on 16 vCPUs (AMD EPYC, Intel Xeon).", "CCSD(T) of a molecule or a capped cluster in a triple-zeta basis, with MP2 in a quadruple-zeta one, in PySCF, in which at least one calculation stopped for want of memory, 3 runs (31 atoms): 83 to 98 s each on 16 vCPUs (AMD EPYC, Intel Xeon).", "CCSD(T) of a molecule or a capped cluster in a triple-zeta basis, with MP2 in a quadruple-zeta one, in PySCF, 3 runs (31 atoms): 1,989 to 2,690 s each on 32 vCPUs (AMD EPYC, Intel Xeon)."]}